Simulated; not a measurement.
{"formula": "Ni3Ir", "space_group": "Pmm2", "property": "orbital make-up of the electronic states", "method": {"name": "r²SCAN, with Löwdin's projections of the states", "program": "our DFT code", "known_error": "In our tests on 61 crystals, our DFT code and VASP agreed within 0.05 eV on a centre and 1 point on a share nine times in ten, but another choice of orbitals often changes a share by 10 to 60% of itself, and typically moves a centre by 0.1 eV, or by 0.3 for an early metal's d and 0.7 for a metal's p."}, "notes": ["Our DFT code projects the states on free atoms' orbitals, made orthogonal by Löwdin's method, and our own script averages over energy, so counts and shares are approximate.", "A shell's centre is the mean energy of the middle 80% of its filled states, over all its element's atoms, and its marks are the means around their 10% and 90% points. Its count includes its share of the bonds, so a formally empty shell has one too.", "Energies are from the Fermi level, and states are counted down to −12 eV. A shell may have gaps between its marks, so its centre is a mean and needn't be a level. Weight in a distant band can pull a mark far out, and the centre too.", "Densities of states are of both spins, and are converged to about 5%, except beside narrow peaks and in dips. Those at the Fermi level are averaged over about 0.1 eV, so beside a steep edge they take in its tail.", "The rest of the states lies in shells that aren't named, such as most elements' outer s, or in no orbital, as between the atoms. Most metals' empty p shells aren't projected on, so their neighbours' counts and shares take in part of that weight.", "These states are calculated without spin–orbit coupling, which would split Ir 5d.", "The remaining notes are on the crystal's structure and ground state.", "r²SCAN can give a metal moments that are too large, or that the real one lacks, and can choose the wrong order."], "values": {"filled_shells": {"Ni 3d": {"electrons_per_atom": 8.8, "centre_eV": -2.25, "lower_mark_eV": -4.4, "upper_mark_eV": -0.6}, "Ir 5d": {"electrons_per_atom": 8.0, "centre_eV": -3.78, "lower_mark_eV": -6.1, "upper_mark_eV": -0.7}}, "states_at_the_fermi_level_per_eV_per_atom": 1.44, "mean_states_per_eV_per_atom_in_ranges_from_the_fermi_level": {"−1.5 to 0 eV": 1.68, "−0.3 to 0 eV": 1.45, "0 to 0.3 eV": 1.15, "0 to 1.5 eV": 0.76}, "shares_at_the_fermi_level_percent": {"Ni 3d": 78, "Ir 5d": 17, "the rest": 5}, "states_at_the_fermi_level_per_eV_per_atom_of_its_element": {"Ni 3d": 1.49, "Ir 5d": 0.99}}, "structure": {"cell": {"a": 2.587, "b": 4.138, "c": 4.363}, "sites": [["Ni", "1a", 0, 0, 0], ["Ni", "1b", 0, 0.5, 0.328], ["Ni", "1c", 0.5, 0, 0.4915], ["Ir", "1d", 0.5, 0.5, 0.8295]], "relaxed_in": "r²SCAN", "starting_structure": "a calculated one from the Alexandria database"}, "ground_state": {"method": "r²SCAN", "program": "our DFT code", "energy_above_hull_meV_per_atom": 59, "magnetic_order": "ferromagnetic"}, "notes_on_the_results": {"notes": ["Within 1.5 eV of the Fermi level the density of states, per eV and atom and averaged over about 0.1 eV, is highest (2.28) at the lower end of that range. Within 1.5 eV of the Fermi level it is lowest (0.31) at the upper end of that range.", "The remaining notes are on the crystal's structure and ground state.", "Another structure of this formula, one from Alexandria in space group Pnma, lies 44 meV per atom below the crystal."]}, "run_times": {"this_property": ["Our DFT code, r²SCAN single point with density of states (4 atoms, 1,008 k-points, 6,000-point k-mesh for the density of states, spin-polarised): 94 s on 16 vCPUs (Intel Xeon)."]}}